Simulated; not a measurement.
{"film": "amorphous In–Ga–Zn oxide (In:Ga:Zn = 1:1:2)", "defect": "one H in an oxygen vacancy", "method": "Plane-wave PAW DFT in VASP 6.6.1, with the potentials In_d, Ga_d_GW, Zn, O and H, at 450 eV, in a periodic amorphous cell of about 72 metal atoms, made self-consistent at the one k-point (¼, ¼, ¼). Each run begins with a rough one in PBEsol, which in a charged cell gives a BRMIX warning, as it starts from neutral atoms. Every run is a single point at a structure that r²SCAN relaxed in our DFT code, in a cell that a learned potential had quenched. A defect's structure is a minimum from a search about one site. It needn't be the lowest there, nor its charge the stable one. The cell has one defect for about 100 O, and a uniform background cancels any charge. Its O are matched to the perfect film's by the least movement, which also names any vacant site, and a distance from the defect is from the nearest of that site and its H. r²SCAN and LAK are meta-GGAs, and HSE06 is a screened hybrid. A hyperfine coupling, as ESR or ENDOR sees it, is between the cell's one unpaired electron and a nucleus, with the atoms at rest, scalar relativity and no spin–orbit coupling. It has an isotropic (Fermi contact) part and a dipolar one, and its principal values include both. The core's polarisation is included for O, and left out for the metals. The nuclear g-factors are 5.586 for ¹H, −0.758 for ¹⁷O, 1.231 for ¹¹⁵In, 1.344 for ⁶⁹Ga and 0.350 for ⁶⁷Zn, from PySCF's table. An atom's spin is that within its own sphere, so the atoms' spins add up to less than one, and H's small sphere holds only about 37% of a neutral H atom's. The spread is the share of the atoms over which the spin lies, by the participation ratio of their spins' sizes. The pattern's standard deviation is that in field of all the ESR lines together, resolved splittings included, from the couplings of all the cell's In, Ga and H, taken as those isotopes, over all directions, at a g of 2 and in a much greater field. It isn't one line's width, and where one nucleus gives most of it, ESR may see separate lines. In, Ga and Zn count as bonded to O within 2.65, 2.35 and 2.5 Å, and to H within 2.45, 2.2 and 2.25, and H to O within 1.3.", "film's_making": "The film is modelled by 8 cubic, periodic and stoichiometric cells of 162 atoms, with no surface and no hydrogen of their own. A learned potential cooled each from a melt, at 30 K/ps from 1,900 to 700 K, at no pressure. Most compositions were cooled more slowly, but those like this one then tend to crystallise. r²SCAN relaxed the cells to zero pressure, though a cube keeps a shear stress of about 1 GPa, and aged them: it put a vacancy (neutral, and +2) or a proton at each O, or a hydride beside each metal atom, relaxed, undid that and relaxed again, and kept any form that was over 0.04 eV lower with no O–O or metal–metal bond. A wider search can still find lower ones. A sputtered or ALD film isn't made so, and its structure may differ.", "known_errors": "Such a form is almost never the stable one, and many sites have none. Of about 2,100, 99% lay over the mean of the two neighbouring charges in HSE06, and a neutral H atom by 1.7 to 3.2 eV. In eight small radicals in r²SCAN, each element's largest principal values were on average within 3% of those of PySCF with all electrons. In another, whose spin lies in a p orbital of O, r²SCAN's isotropic part there was 50% too large, and HSE06's 4%. At a Zn with spin in its d shell, the core's term that is left out can exceed the isotropic coupling. In six defects' cells in r²SCAN, four k-points moved the largest isotropic coupling by at most 3%, though in three the gap closed, so a larger cell, which wasn't tried, might not hold the electron so. LAK's and HSE06's values are at r²SCAN's structure, and would differ at their own. No second code has repeated a film.", "lab_check": "Against the largest principal values at ten nuclei, of interstitial Zn in ZnSe, H in CaF₂, muonium in MgO and the radicals ZnH, GaO and InO, HSE06's median miss was 5%, with eight within 30%, which passes our bars of 15% and three quarters. r²SCAN's was 5%, and LAK's 6%. But the only Ga and In among them, in GaO and InO, were 46 and 68% too small in HSE06, 30 and 44% in r²SCAN, and 10 and 12% in LAK. We found no measured coupling of a vacancy, or in a film.", "series": "Hyperfine couplings: single H atoms in oxygen vacancies in amorphous In–Ga–Zn oxide (In:Ga:Zn = 1:1:2)", "cell": {"name": "cell 6, site 116", "atoms_with_no_defect": "In18 Ga18 Zn36 O90", "side_Å": 12.8, "film's_density_g/cm³": 5.67}, "charge": "0", "hydrogen_is": "H on metal", "metals_about_the_vacant_site_in_the_perfect_film": "InZn3", "atoms_within_4_Å_of_the_defect_or_described_below,_by_their_numbers_in_this_cell,_xyz_in_Å": "the vacant site: -0.70 -0.01 0.42; H 161: 0.00 0.00 0.00; Zn 38: 0.40 -0.95 1.34; Zn 65: 0.09 1.56 -0.76; In 6: -2.01 -1.34 -0.11; O 118: -2.73 0.48 -0.92; Zn 62: -1.81 1.32 2.31; O 82: -0.96 2.50 0.96; O 86: -0.60 0.06 3.08; O 115: 1.96 0.10 1.87; O 127: -0.05 0.63 -2.67; O 153: -0.97 -2.23 -1.72; O 135: 2.01 2.11 -0.77; Zn 47: 0.23 -1.22 -2.95; Zn 55: 3.01 0.98 0.59; O 154: 0.50 -2.75 1.78; Zn 67: -3.74 1.79 0.21; O 142: -3.91 -1.29 1.25; Ga 24: 1.20 0.73 3.40; O 133: -1.07 2.95 -1.79; In 15: -2.06 1.16 -2.83; O 91: -3.69 1.54 2.12; In 14: -5.08 -0.14 2.72", "about_this_form": ["In r²SCAN this form's highest filled level lies over the conduction edge or within 0.3 eV of it, so in a larger cell the band may take its electrons."], "electrons": "one more than O²⁻, OH⁻, H⁻ and H₂ need", "energy_over_the_mean_of_the_two_neighbouring_charges'_forms_in_HSE06_in_dft,_which_is_positive_if_this_form_is_never_the_stable_one_eV": 0.1, "spin's_spread": {"r²SCAN": 0.041, "LAK": 0.035, "HSE06": 0.029}, "atom_with_the_most_spin_in_its_sphere": {"r²SCAN": "In 6", "LAK": "In 6", "HSE06": "In 6"}, "nuclei,_which_are_any_H_and_the_atoms_with_the_most_spin_or_contact_density": [{"nucleus": "¹H of atom 161", "neighbours_(and_how_many_O_each_metal_has)": "Zn at 1.69 Å (3 O), Zn at 1.74 Å (4 O), In at 2.42 Å (4 O); nearest O at 2.71 and 2.74 Å", "spin_in_s,_p_and_d": {"r²SCAN": "0.029 0.001 0.000", "LAK": "0.027 0.001 0.000", "HSE06": "0.029 0.001 0.000"}, "isotropic_coupling_MHz": {"r²SCAN": 114, "LAK": 107, "HSE06": 114}, "principal_values_MHz": {"r²SCAN": [110, 112, 121], "LAK": [102, 104, 115], "HSE06": [109, 110, 122]}}, {"nucleus": "¹¹⁵In of atom 6", "neighbours": "O at 2.12, 2.12, 2.34 and 2.35 Å; H at 2.42 Å; nearest metal Zn at 2.84 Å", "from_the_defect_Å": 1.94, "in_the_perfect_film": "O at 2.07, 2.08, 2.12, 2.12 and 2.26 Å; nearest metal Zn at 2.91 Å", "moved_from_there_Å": 0.27, "spin_in_s,_p_and_d": {"r²SCAN": "0.177 0.069 0.000", "LAK": "0.197 0.081 -0.004", "HSE06": "0.223 0.073 0.003"}, "isotropic_coupling_MHz": {"r²SCAN": 5757, "LAK": 6236, "HSE06": 6465}, "principal_values_MHz": {"r²SCAN": [5690, 5693, 5889], "LAK": [6153, 6159, 6396], "HSE06": [6387, 6391, 6617]}}, {"nucleus": "¹⁷O of atom 142", "neighbours_(and_how_many_O_each_metal_has)": "Ga at 1.89 Å (4 O), Zn at 2.07 Å (5 O), In at 2.21 Å (6 O), In at 2.34 Å (4 O)", "from_the_defect_Å": 3.55, "in_the_perfect_film": "Ga at 1.85 Å (4 O), In at 2.12 Å (5 O), In at 2.22 Å (6 O)", "moved_from_there_Å": 0.23, "spin_in_s,_p_and_d": {"r²SCAN": "0.009 0.050 0.000", "LAK": "0.009 0.056 0.000", "HSE06": "0.010 0.054 0.000"}, "isotropic_coupling_MHz": {"r²SCAN": -81, "LAK": -82, "HSE06": -87}, "principal_values_MHz": {"r²SCAN": [-71, -71, -100], "LAK": [-71, -71, -103], "HSE06": [-75, -76, -109]}}, {"nucleus": "¹⁷O of atom 153", "neighbours_(and_how_many_O_each_metal_has)": "Zn at 1.99 Å (4 O), Zn at 2.06 Å (4 O), In at 2.10 Å (5 O), In at 2.12 Å (4 O)", "from_the_defect_Å": 2.98, "in_the_perfect_film": "Zn at 2.03 Å (4 O), Zn at 2.05 Å (4 O), In at 2.07 Å (5 O), In at 2.12 Å (6 O)", "moved_from_there_Å": 0.11, "spin_in_s,_p_and_d": {"r²SCAN": "0.006 0.040 0.000", "LAK": "0.006 0.045 0.000", "HSE06": "0.006 0.043 0.000"}, "isotropic_coupling_MHz": {"r²SCAN": -50.7, "LAK": -51.9, "HSE06": -55.3}, "principal_values_MHz": {"r²SCAN": [-42.6, -42.8, -66.5], "LAK": [-43.4, -43.8, -68.4], "HSE06": [-46.5, -46.6, -72.8]}}, {"nucleus": "⁶⁷Zn of atom 65", "neighbours": "O at 1.99, 2.08, 2.13 and 2.23 Å; H at 1.74 Å; nearest metal In at 3.02 Å", "from_the_defect_Å": 1.74, "in_the_perfect_film": "O at 2.01, 2.04, 2.14, 2.14 and 2.18 Å; nearest metal Zn at 3.06 Å", "moved_from_there_Å": 0.13, "spin_in_s,_p_and_d": {"r²SCAN": "0.015 0.012 0.005", "LAK": "0.016 0.013 0.005", "HSE06": "0.016 0.013 0.004"}, "isotropic_coupling_MHz": {"r²SCAN": 68.1, "LAK": 69.3, "HSE06": 72.0}, "principal_values_MHz": {"r²SCAN": [65.0, 65.8, 73.6], "LAK": [66.2, 66.8, 74.9], "HSE06": [69.0, 69.5, 77.6]}}, {"nucleus": "⁶⁷Zn of atom 38", "neighbours": "O at 1.86, 1.94 and 2.24 Å; H at 1.69 Å; nearest metal Ga at 2.77 Å", "from_the_defect_Å": 1.69, "in_the_perfect_film": "O at 1.83, 1.92, 1.93 and 2.30 Å; nearest metal Ga at 2.73 Å", "moved_from_there_Å": 0.23, "spin_in_s,_p_and_d": {"r²SCAN": "-0.004 0.002 0.020", "LAK": "-0.006 0.002 0.021", "HSE06": "-0.004 0.004 0.020"}, "isotropic_coupling_MHz": {"r²SCAN": -18.0, "LAK": -24.5, "HSE06": -16.8}, "principal_values_MHz": {"r²SCAN": [-12.7, -18.3, -22.9], "LAK": [-18.5, -25.2, -29.8], "HSE06": [-11.1, -17.4, -21.9]}}, {"nucleus": "¹¹⁵In of atom 14", "neighbours": "O at 2.16, 2.19, 2.21, 2.21, 2.25 and 2.31 Å; nearest metal Zn at 3.04 Å", "from_the_defect_Å": 4.95, "in_the_perfect_film": "O at 2.15, 2.20, 2.20, 2.21, 2.22 and 2.54 Å; nearest metal Zn at 3.08 Å", "moved_from_there_Å": 0.15, "spin_in_s,_p_and_d": {"r²SCAN": "0.006 0.002 0.001", "LAK": "0.005 0.002 0.001", "HSE06": "0.005 0.002 0.001"}, "isotropic_coupling_MHz": {"r²SCAN": 176, "LAK": 133, "HSE06": 147}, "principal_values_MHz": {"r²SCAN": [174, 174, 182], "LAK": [130, 131, 139], "HSE06": [144, 144, 154]}}], "ESR_pattern's_standard_deviation_mT": {"whole": {"r²SCAN": 591.4, "LAK": 640.2, "HSE06": 663.7}, "without_the_nucleus_that_adds_most": {"r²SCAN": 25.3, "LAK": 17.6, "HSE06": 18.1}}, "run_times": ["r²SCAN single point with spin, and hyperfine couplings, in VASP (162 atoms): 1,318 s on 16 vCPUs (Intel Xeon).", "LAK single point with spin, and hyperfine couplings, in VASP (162 atoms): 2,142 s on 16 vCPUs (AMD EPYC).", "HSE06 single point with spin, and hyperfine couplings, in VASP (162 atoms): 3,891 s on 32 vCPUs (Intel Xeon)."]}